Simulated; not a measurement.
{"formula": "Zr6NbPd5", "space_group": "Immm", "property": "plasma frequency and Fermi velocity", "method": {"name": "r²SCAN", "program": "The DFT code and BoltzTraP2 26.3.1", "known_error": "In our tests on 28 metals, its plasma frequencies missed the measured ones by 13% in the median and were mostly too high, most of all in the magnets Fe and FeSn, at 1.7 and 2.6 times the measured."}, "notes": ["BoltzTraP2 interpolated the bands from 2800 irreducible k-points. The sums over the Fermi surface are at 300 K, without spin–orbit coupling. The plasma frequency is Drude's, unscreened. All electrons are taken to have one mean free path λ, which isn't calculated. Correlations that make electrons heavier are left out."], "values": {"plasma_frequency_eV": 3.73, "rms_fermi_velocity_1e5_m_per_s": 3.2, "resistivity_times_mean_free_path_1e-16_ohm_m2": 12.0, "lowest_plasma_frequency_eV": 3.42, "highest_plasma_frequency_eV": 3.93, "resistivity_times_mean_free_path_along_best_axis_1e-16_ohm_m2": 10.6, "resistivity_times_mean_free_path_along_worst_axis_1e-16_ohm_m2": 14.2}, "structure": {"cell": {"a": 4.758, "b": 6.622, "c": 14.285}, "sites": [["Zr", "4g", 0, 0.2512, 0], ["Zr", "8l", 0, 0.2492, 0.3351], ["Nb", "2b", 0, 0.5, 0.5], ["Pd", "2c", 0.5, 0.5, 0], ["Pd", "4i", 0, 0, 0.1645], ["Pd", "4j", 0.5, 0, 0.3246]], "relaxed_in": "r²SCAN", "starting_structure": "a calculated one from the Alexandria database"}, "ground_state": {"method": "r²SCAN", "program": "dft", "energy_above_hull_meV_per_atom": 78, "magnetic_order": "none"}, "notes_on_the_results": {"notes": ["The plasma frequency is 3.93 eV along a, 3.82 along b and 3.42 along c, with a root mean square of 3.73. On their own k-mesh, these sums have 0.98 states per eV and atom at the Fermi level.", "The resistivity times λ is 10.6 × 10⁻¹⁶ Ω m² along a, 11.8 along b and 14.2 along c, with a harmonic mean of 12.0."]}, "run_times": {"this_property": ["r²SCAN single point with band energies, 12 runs (12 atoms, 192 k-points): from 8 s (bands at 65 k-points) to 40 s (bands at 933 k-points) on 16 vCPUs (AMD EPYC), summing to 5.0 min.", "BoltzTraP2, band interpolation and Boltzmann transport, 5 runs (12 atoms, 9 bands): from 3 s (65 irreducible k-points) to 43 s (2,800 irreducible k-points) on 4 vCPUs (Intel Xeon), summing to 62 s.", "Together these used 85 vCPU-minutes."]}}